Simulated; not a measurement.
{"formula": "Hf2Pd", "space_group": "I4/mmm", "property": "surface energy and work function", "of": {"face": "(1 0 3)", "termination": "Hf2Pd, with Hf2Pd at 2.42 Å beneath it as cut"}, "method": {"name": "r²SCAN on a slab", "program": "dft", "known_error": "In our r²SCAN tests, work functions were 0.2 eV too low on average and up to 0.7 (37 faces of 16 crystals), and five elements' mean surface energies within 21% of measurement; compounds' are untested."}, "notes": ["The surface stress is rough: in our test on one face of a metal, it went from 0.8 to 1.9 N/m with the mesh and the thickness.", "The cut breaks 20.9 Hf–Hf (3.05 to 3.42 Å), 16.8 Hf–Pd (2.88 Å) and 4.2 Pd–Pd (3.27 Å) bonds per nm², for the two new faces together.", "The slab is bare and stoichiometric. A learned potential (PET-OMat) chose its cut and starting positions, from which r²SCAN relaxed it. A reconstruction may have been missed, and no other thickness was tried.", "The values leave out spin–orbit coupling."], "values": {"surface_energy_J_per_m2": 1.76, "work_function_eV": 4.04, "tensile_surface_stress_averaged_over_directions_N_per_m": 1.8, "outer_atoms_move_out_from_slab_middle_A": {"Hf": -0.01, "Pd": -0.22}}, "structure": {"cell": {"a": 3.268, "c": 10.824}, "sites": [["Hf", "4e", 0, 0, 0.3419], ["Pd", "2a", 0, 0, 0]], "relaxed_in": "r²SCAN", "starting_structure": "a measured one from the Crystallography Open Database", "slab": {"atoms": 21, "thickness_A": 17.0, "surface_cell": {"a": 3.27, "b": 7.48, "gamma": 102.6}}}, "ground_state": {"method": "r²SCAN", "program": "dft", "energy_above_hull_meV_per_atom": 0, "magnetic_order": "none"}, "run_times": {"this_property": ["The learned potential PET-OMat, first guess at the structure, which DFT may not use (3 atoms): 8 s on 4 vCPUs (Intel Xeon).", "The learned potential PET-OMat, screening and relaxations of candidate slabs, 3 runs (at most 112 atoms): from 31 s (1 face) to 96 s (13 faces) on 16 vCPUs (AMD EPYC), summing to 2.9 min.", "r²SCAN relaxation in a fixed cell, 5 runs (cell with vacuum): from 17 s (9 atoms, 144 k-points, 5 steps) to 1.9 min (30 atoms, 42 k-points, 5 steps) on 16 vCPUs (AMD EPYC), summing to 4.8 min.", "r²SCAN single point, 6 runs: from 11 s (6 atoms, 12×12×12 k-mesh) to 1.8 min (21 atoms, 136 k-points, cell with vacuum) on 16 vCPUs (AMD EPYC), summing to 6.0 min.", "r²SCAN single point, 4 runs: from 30 s (3 atoms, 3,468 k-points) to 87 s (3 atoms, 3,570 k-points) on 4 vCPUs (AMD EPYC), summing to 3.5 min.", "Together these used 3.9 vCPU-hours.", "These runs were for 5 cuts of its faces together."]}}